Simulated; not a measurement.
{"material": "Pnma Ir₂Si(010) on Cmcm ZrSi₂(010)", "family": "joints between two conductors", "design": {"substrate": "ZrSi2", "film": "Ir2Si", "fit": 1}, "method": "One abrupt interface between two stoichiometric slabs in vacuum, at 0 K, with the film strained to the substrate. Indices are on the axes of each space group's standard setting. Each crystal was relaxed beforehand in r²SCAN+rVV10 in VASP. The learned potential PET-MAD ranked its faces and endings, and with D3 chose the arrangement, and but for magnetic metals and some other magnets set the film's thinning and inner displacements and each slab's far face, which DFT holds as they are. r²SCAN+rVV10 in our DFT code (PAW, 480 eV, dipole correction) relaxed up to 6 Å on each side of the interface, and the same atoms of each slab alone, for up to three pairs of endings. The values are those of the pair with the highest work of separation less the cost of its two cuts, which is the potential's less what the bare slabs gain in DFT.", "check_against_measurements": {"summary": "The works were compared with published values for 30 pairs. The 6 pairs of solid elements, whose values rest on estimated surface energies, were 0.27 J/m² off (root mean square), but the 24 of a metal on a carbide, nitride or boride, mostly measured as liquid drops and then raised by 28% (the median by which the solid metals' calculated surface energies exceed their liquids' measured surface tensions), were 1.3 J/m² too high on average, and their differences hardly beat predicting none (1.15 against 1.26 J/m²). The work functions of 41 faces, nearly all of elements, were 0.31 eV off, and 0.11 eV too low on average. Works between other compounds, and the distance, are unchecked. About a fifth of the library was added after this comparison: most of its magnets, ordered alloys and semimetals, every crystal of over 24 atoms, and those with Pr, Nd or a noble gas.", "properties": {"work of separation": {"bar": "missed, with an error in a change of 1.18 J/m², against a bar of 0.45 and 1.44 for predicting no change", "least_change_taken_as_resolved": "1.45 J/m²"}, "contact potential": {"bar": "missed, with an error in a change of 0.41 eV, against a bar of 0.30 and 0.82 for predicting no change", "least_change_taken_as_resolved": "0.45 eV"}}}, "warnings": ["Nothing tests how far the two crystals would react in time, or whether this interface could be grown. Other faces, endings or oxygen contents can give very different values."], "substrate": {"formula": "ZrSi2", "space_group": "Cmcm", "lattice_lengths_A": [3.682, 14.811, 3.664], "face": "(010)", "cells_in_the_ending": 1, "outer_planes_before_relaxing": "Si, Zr at 0.8 Å, Si₂ at 2.9 Å", "on_the_relaxed_bare_face": "each element's outermost atom lies at a depth of 0.0 Å for Si and 0.6 Å for Zr", "bare_work_function_eV": 4.24}, "film": {"formula": "Ir2Si", "space_group": "Pnma", "lattice_lengths_A": [5.265, 3.976, 7.646], "face": "(010)", "cells_in_the_ending": 1, "outer_planes_before_relaxing": "Ir₄Si₂, Ir₄Si₂ at 2.0 Å", "on_the_relaxed_bare_face": "each element's outermost atom lies at a depth of 0.0 Å for Si and 0.1 Å for Ir", "note": "The lattice lengths are the unstrained crystal's, and the bare levels the strained film's.", "bare_work_function_eV": 5.18}, "fit": "2 cells of Ir₂Si(010) on 6 of ZrSi₂(010), with [100] along [101], in 80.9 Å² and 144 atoms; the film is strained by +1.9% and −1.4% in the plane and −0.3% along its normal", "values": {"work_of_separation_J_per_m2": 4.8, "shortest_distance_across_A": 2.32, "contact_potential_eV": 0.94}, "standard_errors": {}, "definitions": {"work_of_separation_J_per_m2": "The energy to part the interface into two relaxed slabs, with the film still strained.", "shortest_distance_across_A": "The shortest distance between an atom of the substrate and one of the film.", "contact_potential_eV": "The film's work function less the substrate's, on the bare faces that join."}, "search": ["the learned potential PET-MAD, with D3's dispersion, relaxed 30 placings of 3 pairs of endings, and has a work of separation of 4.92 J/m² for this one", "ZrSi₂ ends, before relaxing and in one cell of its face, in Si, Zr at 0.8 Å, Si₂ at 2.9 Å", "Ir₂Si ends, before relaxing and in one cell of its face, in Ir₄Si₂, Ir₄Si₂ at 2.0 Å"], "other_endings": ["in the same DFT with ZrSi₂ ending in Si₂, Zr at 2.1 Å, Si at 2.9 Å, which ranks 0.44 J/m² behind: contact potential −0.28 eV and work of separation 4.48 J/m², with a bare work function of 5.47 eV for ZrSi₂ and Ir–Si nearest across (its joined cell's furthest atom, of Ir, moved 0.32 Å)", "in the same DFT with ZrSi₂ ending in Zr, Si at 0.8 Å, Si at 2.3 Å, which ranks 0.85 J/m² behind: contact potential +0.93 eV and work of separation 3.89 J/m², with a bare work function of 4.26 eV for ZrSi₂ and Ir–Si nearest across (its joined cell's furthest atom, of Ir, moved 0.89 Å; less sure, for a rearranged bare slab)"], "bonding": "shortest distance across 2.32 Å (Ir–Si, the film's atom first); contacts within 1.17 times their covalent radii and 0.7 Å of both atoms' shortest: Ir–Si 17.3 per nm² at 2.32–2.51 Å, Si–Si 4.9 per nm² at 2.43–2.47 Å, Ir–Zr 7.4 per nm² at 2.90–3.13 Å, Si–Zr 4.9 per nm² at 3.07 Å", "structure": {"cell_A": [[3.664, 3.682, 0.0], [-10.991, 11.046, 0.0], [0.0, 0.0, 38.4]], "symbols": "Si Zr Si Si Zr Si Si Zr Si Si Zr Si Si Zr Si Si Zr Si Si Zr Si Si Zr Si Si Zr Si Si Zr Si Si Zr Si Si Zr Si Si Zr Si Si Zr Si Si Zr Si Si Zr Si Si Zr Si Si Zr Si Si Zr Si Si Zr Si Si Zr Si Si Zr Si Si Zr Si Si Zr Si Ir Ir Ir Ir Si Si Ir Ir Ir Ir Si Si Ir Ir Ir Ir Si Si Ir Ir Ir Ir Si Si Ir Ir Ir Ir Si Si Ir Ir Ir Ir Si Si Ir Ir Ir Ir Si Si Ir Ir Ir Ir Si Si Ir Ir Ir Ir Si Si Ir Ir Ir Ir Si Si Ir Ir Ir Ir Si Si Ir Ir Ir Ir Si Si", "substrate_atoms": 72, "positions_from_the_learned_potential_A": [[-4.58, 9.2, 6.81], [-6.41, 7.36, 7.4], [-6.41, 9.21, 9.51], [-4.58, 7.36, 9.52], [-4.58, 9.21, 11.66], [-6.41, 7.36, 12.46], [-4.58, 11.05, 14.0], [-6.41, 9.21, 14.79], [-6.42, 11.04, 16.93], [-4.59, 9.2, 16.93], [-4.65, 7.38, 19.05], [-6.47, 9.27, 20.08], [-8.25, 9.2, 6.81], [-6.41, 11.04, 7.4], [-6.41, 12.89, 9.51], [-4.58, 11.05, 9.52], [-8.24, 9.21, 11.66], [-6.41, 11.05, 12.46], [-8.24, 11.05, 14.0], [-6.41, 12.89, 14.79], [-10.08, 11.03, 16.92], [-8.25, 9.2, 16.94], [-4.57, 11.02, 19.03], [-6.35, 12.83, 20.08], [-0.92, 5.52, 6.81], [-2.75, 3.68, 7.4], [-2.75, 5.52, 9.51], [-0.92, 3.68, 9.52], [-0.92, 5.52, 11.66], [-2.75, 3.68, 12.46], [-0.92, 7.36, 14.0], [-2.75, 5.52, 14.79], [-2.75, 7.38, 16.95], [-0.9, 5.56, 16.94], [-0.87, 3.73, 19.08], [-2.73, 5.61, 19.72], [-4.58, 5.52, 6.81], [-2.75, 7.36, 7.4], [-2.75, 9.21, 9.51], [-0.92, 7.36, 9.52], [-4.58, 5.52, 11.66], [-2.75, 7.36, 12.46], [-4.58, 7.36, 14.0], [-2.75, 9.21, 14.79], [-6.43, 7.36, 16.93], [-4.58, 5.54, 16.93], [-0.87, 7.41, 19.08], [-2.8, 9.15, 19.94], [-8.25, 12.88, 6.81], [-10.08, 11.04, 7.4], [0.92, 1.84, 9.51], [-8.24, 11.05, 9.52], [-8.24, 12.89, 11.66], [-10.07, 11.05, 12.46], [2.75, 3.68, 14.0], [0.92, 1.84, 14.79], [0.93, 3.68, 16.93], [-8.25, 12.87, 16.93], [-8.27, 11.05, 19.03], [0.86, 1.79, 19.95], [-0.92, 1.84, 6.81], [0.91, 3.68, 7.4], [0.92, 5.52, 9.51], [2.75, 3.68, 9.52], [-0.92, 1.84, 11.66], [0.92, 3.68, 12.46], [-0.92, 3.68, 14.0], [0.92, 5.52, 14.79], [-2.71, 3.7, 16.94], [-0.91, 1.84, 16.96], [2.76, 3.6, 19.05], [1.01, 5.54, 19.72], [0.78, 1.16, 31.49], [2.07, 3.53, 31.48], [-6.24, 9.27, 31.5], [-6.34, 13.07, 31.5], [-7.96, 11.24, 31.59], [-4.38, 11.31, 31.59], [-8.11, 9.83, 29.57], [-5.79, 11.19, 29.57], [-1.17, 1.78, 29.54], [-8.3, 12.63, 29.54], [-10.45, 10.82, 29.6], [0.69, 3.31, 29.6], [0.79, 1.18, 27.61], [2.09, 3.55, 27.61], [-6.22, 9.29, 27.58], [-6.34, 13.08, 27.58], [-7.89, 11.22, 27.59], [-4.41, 11.41, 27.59], [-8.13, 9.87, 25.59], [-5.76, 11.17, 25.59], [-1.11, 1.74, 25.63], [-8.34, 12.7, 25.64], [-10.44, 10.86, 25.62], [0.73, 3.3, 25.62], [0.8, 1.22, 23.65], [2.11, 3.58, 23.61], [-6.21, 9.22, 23.66], [-6.4, 13.09, 23.66], [-7.87, 11.23, 23.6], [-4.39, 11.42, 23.6], [-8.23, 9.84, 21.67], [-5.77, 11.06, 21.67], [-1.05, 1.82, 21.55], [-8.31, 12.76, 21.57], [-10.45, 10.95, 21.72], [0.73, 3.48, 21.69], [-4.72, 6.68, 31.49], [-3.42, 9.06, 31.48], [-0.74, 3.75, 31.5], [-0.84, 7.54, 31.5], [-2.47, 5.72, 31.59], [1.12, 5.79, 31.59], [-2.61, 4.3, 29.57], [-0.3, 5.67, 29.57], [-6.66, 7.3, 29.54], [-2.8, 7.11, 29.54], [-4.96, 5.3, 29.6], [-4.8, 8.83, 29.6], [-4.71, 6.7, 27.61], [-3.4, 9.07, 27.61], [-0.72, 3.77, 27.58], [-0.84, 7.56, 27.58], [-2.39, 5.7, 27.59], [1.09, 5.88, 27.59], [-2.64, 4.34, 25.6], [-0.26, 5.64, 25.6], [-6.59, 7.26, 25.64], [-2.85, 7.17, 25.63], [-4.96, 5.34, 25.62], [-4.77, 8.84, 25.62], [-4.67, 6.72, 23.61], [-3.36, 9.09, 23.65], [-0.72, 3.73, 23.68], [-0.87, 7.55, 23.68], [-2.37, 5.7, 23.6], [1.1, 5.9, 23.61], [-2.64, 4.27, 21.65], [-0.32, 5.63, 21.65], [-6.53, 7.29, 21.57], [-2.76, 7.24, 21.55], [-4.78, 5.33, 21.7], [-4.67, 8.83, 21.72]], "relaxed_positions_A": [[-4.58, 9.2, 6.81], [-6.41, 7.36, 7.4], [-6.41, 9.21, 9.51], [-4.58, 7.36, 9.52], [-4.58, 9.21, 11.66], [-6.41, 7.36, 12.46], [-4.58, 11.05, 14.0], [-6.41, 9.21, 14.79], [-6.43, 11.03, 16.94], [-4.6, 9.19, 16.94], [-4.66, 7.37, 19.07], [-6.45, 9.25, 20.11], [-8.25, 9.2, 6.81], [-6.41, 11.04, 7.4], [-6.41, 12.89, 9.51], [-4.58, 11.05, 9.52], [-8.24, 9.21, 11.66], [-6.41, 11.05, 12.46], [-8.24, 11.05, 14.0], [-6.41, 12.89, 14.79], [-10.09, 11.02, 16.93], [-8.26, 9.18, 16.96], [-4.59, 11.02, 19.04], [-6.36, 12.85, 20.11], [-0.92, 5.52, 6.81], [-2.75, 3.68, 7.4], [-2.75, 5.52, 9.51], [-0.92, 3.68, 9.52], [-0.92, 5.52, 11.66], [-2.75, 3.68, 12.46], [-0.92, 7.36, 14.0], [-2.75, 5.52, 14.79], [-2.75, 7.38, 16.97], [-0.89, 5.56, 16.97], [-0.88, 3.72, 19.12], [-2.73, 5.63, 19.78], [-4.58, 5.52, 6.81], [-2.75, 7.36, 7.4], [-2.75, 9.21, 9.51], [-0.92, 7.36, 9.52], [-4.58, 5.52, 11.66], [-2.75, 7.36, 12.46], [-4.58, 7.36, 14.0], [-2.75, 9.21, 14.79], [-6.43, 7.35, 16.93], [-4.58, 5.54, 16.95], [-0.88, 7.41, 19.12], [-2.82, 9.17, 19.96], [-8.25, 12.88, 6.81], [-10.08, 11.04, 7.4], [0.92, 1.84, 9.51], [-8.24, 11.05, 9.52], [-8.24, 12.89, 11.66], [-10.07, 11.05, 12.46], [2.75, 3.68, 14.0], [0.92, 1.84, 14.79], [0.93, 3.68, 16.95], [-8.26, 12.86, 16.94], [-8.27, 11.04, 19.05], [0.87, 1.77, 19.95], [-0.92, 1.84, 6.81], [0.91, 3.68, 7.4], [0.92, 5.52, 9.51], [2.75, 3.68, 9.52], [-0.92, 1.84, 11.66], [0.92, 3.68, 12.46], [-0.92, 3.68, 14.0], [0.92, 5.52, 14.79], [-2.71, 3.7, 16.96], [-0.9, 1.84, 16.97], [2.75, 3.6, 19.07], [1.02, 5.54, 19.77], [0.78, 1.16, 31.54], [2.08, 3.54, 31.53], [-6.23, 9.28, 31.55], [-6.33, 13.07, 31.55], [-7.96, 11.24, 31.64], [-4.37, 11.31, 31.64], [-8.1, 9.83, 29.62], [-5.79, 11.19, 29.62], [-1.17, 1.78, 29.59], [-8.3, 12.63, 29.59], [-10.45, 10.83, 29.65], [0.69, 3.31, 29.65], [0.79, 1.18, 27.66], [2.09, 3.55, 27.66], [-6.22, 9.29, 27.63], [-6.33, 13.08, 27.63], [-7.89, 11.22, 27.64], [-4.4, 11.41, 27.64], [-8.13, 9.88, 25.65], [-5.75, 11.17, 25.65], [-1.11, 1.74, 25.66], [-8.34, 12.71, 25.68], [-10.46, 10.86, 25.67], [0.72, 3.29, 25.66], [0.82, 1.22, 23.71], [2.1, 3.6, 23.65], [-6.21, 9.25, 23.72], [-6.37, 13.09, 23.72], [-7.84, 11.23, 23.65], [-4.4, 11.45, 23.65], [-8.22, 9.86, 21.69], [-5.77, 11.07, 21.69], [-1.02, 1.78, 21.58], [-8.32, 12.74, 21.63], [-10.45, 10.93, 21.77], [0.74, 3.45, 21.71], [-4.72, 6.68, 31.54], [-3.42, 9.06, 31.53], [-0.74, 3.75, 31.55], [-0.84, 7.55, 31.55], [-2.47, 5.72, 31.64], [1.12, 5.79, 31.64], [-2.61, 4.31, 29.62], [-0.3, 5.67, 29.62], [-6.66, 7.31, 29.59], [-2.8, 7.11, 29.59], [-4.95, 5.3, 29.65], [-4.8, 8.84, 29.65], [-4.71, 6.7, 27.66], [-3.4, 9.07, 27.66], [-0.72, 3.77, 27.63], [-0.84, 7.56, 27.63], [-2.39, 5.7, 27.64], [1.09, 5.89, 27.64], [-2.65, 4.35, 25.65], [-0.26, 5.63, 25.65], [-6.59, 7.27, 25.68], [-2.85, 7.18, 25.66], [-4.97, 5.33, 25.66], [-4.77, 8.82, 25.67], [-4.66, 6.72, 23.65], [-3.37, 9.1, 23.71], [-0.74, 3.72, 23.7], [-0.88, 7.54, 23.69], [-2.36, 5.68, 23.63], [1.07, 5.91, 23.64], [-2.69, 4.26, 21.66], [-0.34, 5.58, 21.65], [-6.56, 7.28, 21.64], [-2.81, 7.26, 21.58], [-4.8, 5.35, 21.71], [-4.69, 8.83, 21.77]], "largest_force_eV_per_A": 0.043}, "run_times": ["structure search with the learned potential PET-MAD and D3 (144 atoms): 230 s on 16 vCPUs (AMD EPYC).", "r²SCAN+rVV10 relaxation of a slab in our DFT code, 7 runs (72 to 144 atoms): 53 to 619 s each on 16 vCPUs (AMD EPYC, Intel Xeon).", "r²SCAN+rVV10 single point of a slab in our DFT code, 7 runs (72 to 144 atoms): 34 to 1,197 s each on 16 vCPUs (AMD EPYC, Intel Xeon)."]}